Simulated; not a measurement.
{"formula": "K4Er3ScO8", "space_group": "R-3m", "property": "point defect", "of": {"defect": "Sc on Er's site"}, "method": {"name": "DD-RSH-CAM supercell at one k-point, with the atoms held where r²SCAN left them after a search in PBEsol, and corrected for its size", "program": "VASP 6.6.1, with our DFT code for the band gap and the permittivities, and pydefect 0.10.1 for the correction"}, "notes": ["Charges from +4 to −2 were calculated, in a supercell of 64 atoms whose images lie 9.9 Å apart. There, at one mean-value k-point, away from Γ, VASP relaxed 21 defect structures with PBEsol, and then, with r²SCAN, the best at each charge that the defect held. A relaxation stops, often at its first step in the second functional, once it is predicted to gain under 4 meV more in the first or 8 meV in the second, and that gain is counted. One that runs out of steps may have up to 50 meV left. The size correction (after Kumagai and Oba) uses a static permittivity of 8.7 to 18.5 by axis.", "Where Sc has a partly filled d or f shell, its levels are less sure, since its structures and spins come from semilocal functionals, and a hybrid too can misplace such a shell.", "An electron that might trap itself beside it wasn't sought. This Sc has no valence electron left to give once the defect's charge is 0, so at +2 the further holes are on the host's atoms. Only the nearest neighbours are listed, so longer bonds may be left out.", "In our tests on nine oxides of Zn, Cd or main-group metals, DD-RSH-CAM's gap was always wider than the measured one, by 0.7 eV on average. So this gap may be too wide, and levels may lie nearer one edge or both than is given.", "The remaining notes are on the crystal's structure and ground state.", "Er is calculated as trivalent, with its 4f electrons held in the core, so their moment and levels are left out. Its PAW file is pslibrary's, regenerated with an added f projector that was set by agreement with VASP.", "The gap in r²SCAN is usually too narrow, but the 4f levels that are left out, above all Pr's and Tb's, can really lie inside a wide gap, and make the real one narrower still."], "caution": "Some of these results are doubtful; see the notes after them.", "structure": {"cell": {"a": 6.724, "c": 18.493}, "sites": [["K", "3a", 0, 0, 0], ["K", "9e", 0.5, 0, 0], ["Er", "9d", 0.5, 0, 0.5], ["Sc", "3b", 0, 0, 0.5], ["O", "6c", 0, 0, 0.2285], ["O", "18h", 0.1617, 0.8383, 0.5607]], "relaxed_in": "r²SCAN", "starting_structure": "a calculated one from the Alexandria database"}, "values": {"host_band_gap_eV": 7.31, "stable_charges": null, "transition_levels": [{"charges": "+2/+1", "above_valence_band_eV": null, "below_conduction_band_eV": null}, {"charges": "+1/0", "above_valence_band_eV": null, "below_conduction_band_eV": null}]}, "ground_state": {"method": "r²SCAN", "program": "our DFT code", "energy_above_hull_meV_per_atom": 11, "magnetic_order_without_4f_moments": "none"}, "notes_on_the_results": {"notes": ["VASP then ran DD-RSH-CAM on three of the defect's structures and on the perfect cell, with the atoms held. Those are the states that were stable in r²SCAN or might become so, with any other spin that lay lowest in PBEsol but that neither of the two could hold, and the hybrid hasn't tested any other charge. The valence-band top is the perfect cell's highest level, moved by r²SCAN's step from its k-point to the true top, and the gap of 7.3 eV is DD-RSH-CAM's by our DFT code. The 4f electrons of Er are held in the core, so any band edge, level or trapping that they would bring is left out. DD-RSH-CAM's share of exact exchange falls from 100% at short range to 29% at long range, which is the inverse of the crystal's electronic permittivity, and is half way between at 0.3 Å.", "The study in r²SCAN has these doubts. A hole traps itself beside it by 0.70 eV, and in the perfect crystal by 0.57 eV, so the defect hardly binds it, and the energy and levels at a charge of +1 aren't counted. The hybrid ran only on its structures, so a level beside a charge of +1 isn't settled here either.", "As the Fermi level rises through the gap, the defect's charge seems to go from +2 to +1, then 0. (+2/+1) isn't settled, and came out 1.08 eV above the valence-band top and 6.23 eV below the conduction-band bottom. (+1/0) isn't settled, and came out 1.55 eV above the valence-band top and 5.76 eV below the conduction-band bottom. No negative state was found to be stable in the gap.", "Counting from the valence-band top, the study from r²SCAN's energies, in HSE06's gap of 5.5 eV, has (+1/0) at 0.70 eV. That puts (+1/0) 4.80 eV below HSE06's conduction-band bottom. That study's energy at a charge of +1 isn't plain r²SCAN's, whose self-interaction tends to spread a carrier. The trapped hole's energy is taken from its orbital, as calculated in the same structure without that carrier. Not all of that study's levels are settled.", "At a charge of 0, it has 6 O at 2.16 to 2.19 Å, where Er had 6 O at 2.26 Å. At a charge of +1, with one unpaired electron and 88% of the atoms' spin on two O, it has 6 O at 2.09 to 2.23 Å, where Er had 6 O at 2.26 Å. At a charge of +2, it has 6 O at 2.01 to 2.21 Å, where Er had 6 O at 2.26 Å, and lies 0.4 Å off the site, and 2 O atoms have moved 0.7 to 0.8 Å towards the defect's site, and two O have formed a bond of 1.56 Å.", "At a charge of +2, DD-RSH-CAM leaves a force of 1.0 eV/Å, net of any in the perfect cell, on an atom, so that state might gain up to some tenths of an eV by relaxing. With self-interaction taken out, the study in r²SCAN traps a hole 0.70 eV from the valence-band top, at a charge of +1. Methods can differ by half an eV or more on such a carrier, even on one structure."], "on_the_method": {"known_error": "This sort of defect wasn't checked systematically, but donors' levels deeper than 0.1 eV were 0.4 eV from measured ones on average, and anion vacancies' 0.2 eV."}}, "run_times": {"this_property": ["Our DFT code, r²SCAN DFPT permittivity and Born charges with their ground state (16 atoms, 50 k-points, 72-point k-mesh for the field's response in a reduced basis): 2.5 min on 16 vCPUs (Intel Xeon).", "Our DFT code, RPA@r²SCAN dielectric matrix at one q-point with its ground state (16 atoms, 4 k-points, 1,007 empty bands, 150 eV screening cutoff): 19 s on 16 vCPUs (Intel Xeon).", "Our DFT code, DD-RSH-CAM single point (16 atoms, 25 k-points): 25 s on 16 vCPUs (Intel Xeon).", "Our DFT code, DD-RSH-CAM's screened stand-in single point with band energies (16 atoms, 25 k-points, bands at 1 k-point): 61 s on 16 vCPUs (Intel Xeon).", "Our DFT code, r²SCAN single point (16 atoms, 50 k-points): 3 s on 4 vCPUs (AMD EPYC).", "Our DFT code, HSE06 single point with band energies (16 atoms, 25 k-points, bands at 1 k-point): 52 s on 16 vCPUs (Intel Xeon).", "Our DFT code, r²SCAN single point with band energies (16 atoms, 108 k-points, bands at 4 k-points): 19 s on 4 vCPUs (Intel Xeon).", "Our DFT code, r²SCAN DFPT Γ-point phonons, permittivity and Born charges with their ground state (16 atoms, 50 k-points, 72-point k-mesh for the field's response in a reduced basis): 8.0 min on 16 vCPUs (Intel Xeon).", "pydefect, finite-size charge corrections, 27 runs: 1 to 6 s each on 4 vCPUs (AMD EPYC), summing to 81 s.", "Its runs, timed or not, include those on the perfect crystal, and the semilocal search for the defect's structures."]}}